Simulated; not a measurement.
{"material": "amorphous Sc₀.₈Zn₀.₂O₁.₄ on GaN", "family": "amorphous insulators on GaN and silicon carbide", "design": {"channel": "GaN", "host": "Sc", "guest": "Zn", "share": 0.2, "nitrogen": 0}, "what": "band alignment of amorphous Sc₀.₈Zn₀.₂O₁.₄ on GaN(0001)", "method": "The line-up is the mean of 9 stacks in r²SCAN, and the insulator's edges are the median of 4 vibrating cells in dielectric-dependent PBE0. All were quenched with the learned potential PET-MAD. The channel's edges are HSE06's, with spin–orbit coupling. The code is our DFT code, but for the channel's lattice and spin–orbit shift and the permittivity, which are VASP's. The interfaces are abrupt, with no interlayer. A stack has a gap if r²SCAN gives it over 0.3 eV at its one k-point. The others are averaged in, and the barriers are unsound if they are the majority. VASP is version 6.6.1, in our patched build r9 for the channel, and our patched build r10 for the permittivity. Stacks and cells of the glass are tested by their structures, with limits of our own, and those that fail are left out of the means. A stack fails if no chain of bonds leads through its insulator, if it holds a molecule of N₂, or if it partly crystallised. A cell of the glass fails for either of the last two reasons, and also counts as partly crystallised if neighbouring cations' bond-order vectors q₆ overlap by over 0.5 on average. One with a bond between two anions is also run in r²SCAN on 2×2×2 k-points, and fails unless it has a gap of at least 0.5 eV there. Any that fail several tests are counted under only one. The method's own check against measurements was made without these tests. PET-MAD gives forces in two ways, as the gradient of its energy and by a quicker direct prediction, which needn't agree with it. The glass alone was quenched with the gradient. The stacks, and the glasses in the method's own check against measurements, were quenched with the direct forces. On average, the middles of the stacks' films are 80% as dense as the glass. The optical permittivity is from r²SCAN in VASP.", "check_against_measurements": {"summary": "Barriers for holes were compared with 18 photoemission values from three groups, mostly of simple oxides on GaN. A change of insulator within one group's values was 0.63 eV off, against 1.03 eV for predicting no change, but among the metal oxides alone it was hardly better than predicting no change. Barriers for electrons failed the same check (1.6 eV off, no better than no change), and oxynitrides, the interface's own dipole and the other properties are unchecked.", "properties": {"barrier for holes": {"bar": "missed, with an error in a change of 0.63 eV, where 0.5 was allowed and predicting no change gives 1.03", "least_change_taken_as_resolved": "0.65 eV"}}, "failed": {"barrier for electrons": "an error in a change of 1.63 eV, against a bar of 0.50 and 1.60 for predicting no change"}}, "known_limit": "Against 12 measured cases on GaN and SiC, ten of this method's conduction edges were within about 0.8 eV, as often high as low. MgO's was about 3 eV too low, and that of an oxide of Al and Ti 1.5 eV too high. So a change in the barrier for electrons between insulators was no better than predicting none.", "caveats": ["By our own rule, a cell is partly crystallised if its cations' strongest Bragg peak is over half a perfect crystal's. Glassy ones have 0.15 to 0.4 of it, and some lie between.", "The hybrid's gaps of these glasses can miss those of real films by about 2 eV either way. Silica's is 9.9 eV against a measured 8.9 (Afanas'ev and Stesmans, 2000), and MgO's barriers on GaN are 2.3 eV for holes and 0.1 for electrons, against a measured 1.2 and 2.8 (Supardan and colleagues, 2019)."], "percent_of_stacks_with_a_gap": 100.0, "channel_gap_ev": 3.154, "values": {"electron_barrier_ev": 1.586, "hole_barrier_ev": 0.829, "insulator_gap_ev": 5.569, "density_g_cm3": 4.066, "optical_permittivity": 4.214}, "standard_errors_of_sampling": {"electron_barrier_ev": 0.083, "hole_barrier_ev": 0.081, "insulator_gap_ev": 0.063, "density_g_cm3": 0.028, "optical_permittivity": 0.033}, "tests_of_the_structures": {"stacks": {"calculated": 10, "passed": 9, "partly_crystallised": 1}, "cells_of_the_glass": {"calculated": 6, "passed": 4, "partly_crystallised": 2}}, "definitions": "The barrier for holes is the channel's valence edge less the insulator's, and that for electrons is the insulator's conduction edge less the channel's. By our own rule, the glass's valence edge passes over one filled level for every 20 anions, which in oxides usually puts it 0.2 to 0.7 eV under the highest, and with nitrogen can put it further. Its conduction edge passes over up to as many empty levels that are spread over fewer than ten atoms.", "run_times": ["r²SCAN and HSE06 on the channel's crystal in our DFT code (4 atoms): 11 s on 16 vCPUs (Intel Xeon).", "melt and quench of the insulator on the channel with PET-MAD, 10 runs (297 atoms): 1,403 to 1,915 s each on 16 vCPUs (AMD EPYC).", "r²SCAN relaxation of the stack in our DFT code, 10 runs (387 atoms): 379 to 889 s each on 16 vCPUs (Intel Xeon).", "melt, quench and vibrations of the glass with PET-MAD, on its energy's gradient, 6 runs (108 atoms): 2,308 to 2,573 s each on 4 vCPUs (Intel Xeon).", "r²SCAN relaxation of the glass in our DFT code, 6 runs (108 atoms): 99 to 615 s each on 16 vCPUs (AMD EPYC, Intel Xeon).", "levels of the glass in our DFT code, once with HSE06 and twice with dielectric-dependent PBE0, 6 runs (108 atoms): 264 to 741 s each on 16 vCPUs (AMD EPYC, Intel Xeon)."]}